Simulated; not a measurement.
{"formula": "BiCl2F", "space_group": "Immm", "property": "refractive index and optical absorption", "method": {"name": "r²SCAN with spin–orbit coupling, by independent particles, with the shift that would give HSE06's gap without the coupling, and without excitons, local fields or phonons", "program": "dft", "known_error": "In our tests it missed 15 measured gaps of compounds of Tl, Pb or Bi by 0.4 eV on average, mostly too low, and eight refractive indices were 4% too high."}, "notes": ["Each transition is smeared by 0.1 eV, which limits how well an onset is placed.", "Local fields would lower the index and the absorption most for light polarised perpendicular to its layers. In our tests on four layered semiconductors, that index less the one within the layers was 0.2 to 0.6 too high, so a large birefringence may be half the real one, and a small one many times too small or of the wrong sign.", "The remaining notes are on the crystal's structure and ground state.", "Without spin–orbit coupling, the gap in r²SCAN+rVV10 of a compound of Pb, Bi or Po can be far wider than the real one, as it is in PbTe and Bi₂Te₃.", "With spin–orbit coupling a gap in r²SCAN+rVV10 is usually too narrow, so it needn't be nearer the real one than the gap without."], "caution": "The crystal's structure or ground state is in some doubt; see the notes after the results.", "structure": {"cell": {"a": 4.105, "b": 4.506, "c": 10.927}, "sites": [["Bi", "2a", 0, 0, 0], ["Cl", "4j", 0.5, 0, 0.1659], ["F", "2d", 0.5, 0, 0.5]], "relaxed_in": "r²SCAN+rVV10", "starting_structure": "a calculated one from the Alexandria database"}, "values": {"refractive_index_at_long_wavelengths": 2.1, "electronic_permittivity": 4.4, "refractive_index_at_589_nm": 2.22, "refractive_index_at_589_nm_by_polarisation": {"along a": 2.43, "along b": 1.95, "along c": 2.25}, "birefringence_at_long_wavelengths": 0.414, "birefringence_at_589_nm": 0.479, "abbe_number": 11, "onset_of_direct_absorption_at_1_per_μm_eV": 3.19, "onset_above_band_gap_eV": 0.39, "onset_of_direct_absorption_at_10_per_μm_eV": 3.4, "direct_absorption_at_589_nm_per_μm": 0, "efficiency_of_an_ideal_solar_cell_0.5_μm_thick_by_direct_absorption_percent": 2.4}, "ground_state": {"method": "r²SCAN+rVV10", "program": "dft", "energy_above_hull_meV_per_atom": 67, "magnetic_order": "none"}, "notes_on_the_results": {"notes": ["Every transition is moved up by 0.61 eV, which without the coupling would make the least direct gap 4.05 eV, as in HSE06. The coupling narrows r²SCAN's least direct gap by 0.86 eV, to 2.58 eV, which the shift makes 3.19 eV. It narrows r²SCAN's band gap by 0.86 eV, and the same change turns the 3.66 eV in HSE06 into 2.80 eV.", "All polarisations reach 1 per μm together, at 3.19 eV.", "Up to 10 eV, the mean ε₂, smoothed by 0.1 eV, has peaks of 3.1 at 3.6 eV, 5.3 at 4.7 eV and 6.4 at 6.5 eV.", "Sunlight (AM1.5G) offers 3.1 mA/cm² above the band gap of 2.80 eV, of which a film 500 nm thick on a mirror, with no reflection at its front, absorbs 1.1 by direct transitions. With only the radiative loss of a perfect absorber with that gap, a film's efficiency would be 2.4%. With so indirect a gap a real film also absorbs with a phonon's help, as silicon does, and could be far more efficient.", "Without the coupling, by the same functional and shift, absorption would reach 1 per μm at 4.05 eV, which is 0.39 eV above its band gap of 3.66 eV; the spread between polarisations would be 0.15 eV; the index at 589 nm would be 2.10; the Abbe number would be 18.7; a film's efficiency would be 0.0%.", "The remaining notes are on the crystal's structure and ground state.", "The crystal's relaxation moved far from the starting structure."]}, "run_times": {"this_property": ["r²SCAN single point, 2 runs (4 atoms): 5 s (120 k-points) and 7 s (432 k-points) on 4 vCPUs (Intel Xeon).", "r²SCAN single point with band energies, 3 runs (4 atoms, 120 k-points): from 5 s (bands at 8 k-points) to 10 s (bands at 110 k-points) on 4 vCPUs (Intel Xeon), summing to 21 s.", "HSE06 single point with band energies (4 atoms, 48 k-points, bands at 5 k-points): 13 s on 16 vCPUs (Intel Xeon).", "r²SCAN+SOC single point with band energies (4 atoms, 120 k-points, with a search for the band edges over many further k-points): 4 s on 16 vCPUs (Intel Xeon).", "r²SCAN+SOC single point with independent-particle optics (4 atoms, 147 k-points, 18,375-point k-mesh for the optics, 76 bands): 3.3 min on 16 vCPUs (AMD EPYC).", "r²SCAN single point with independent-particle optics (4 atoms, 147 k-points, 18,375-point k-mesh for the optics, 38 bands): 75 s on 16 vCPUs (Intel Xeon).", "r²SCAN single point with independent-particle optics (4 atoms, 160 k-points, 80-point k-mesh for the optics, 38 bands, k·p interpolation between the k-points): 28 s on 4 vCPUs (Intel Xeon).", "Together these used 82 vCPU-minutes."]}}